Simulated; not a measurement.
{"material": "amorphous Sb₁₃Ge₅Te₇₆S₆", "family": "infrared chalcogenide glasses", "design": {"base": "Te", "second": "Ge", "second_percent": 5, "third": "S", "third_percent": 6, "fourth": "Sb", "fourth_percent": 13}, "nominal_atomic_percent": {"Ge": 5.0, "S": 6.0, "Sb": 13.0, "Te": 76.0}, "method": "One cell of this glass, which learned potentials quenched from the melt and DFT then relaxed. One cell's values scatter about the glass's. The melts were cooled under a load, which was chosen to bring six trial glasses near their measured densities. So fast a quench leaves more disorder than a real glass has, and the composition may really crystallise or unmix. VASP then calculated the cells in r²SCAN+rVV10 at one k-point, without spin. A cell counts as relaxed if no force is over 0.15 eV/Å. A learned potential proposes how the ions follow a strain or a field, and directions in which it slides are pinned. That can leave one cell's modulus a fifth too high. The moduli are Voigt's averages, an upper bound. Neighbours are counted within 0.4 Å of the sum of their covalent radii but not across four-membered rings, and their means are over the atoms. The mean bond length averages each kind of bond's median. The formation energy is from the elements' crystals and molecules, whose runs had their own cutoff and k-meshes, with no correction. The electrons' responses are plain r²SCAN's. The spectrum is of independent electrons on a finer mesh, with the empty bands raised by HSE06's shift. Tauc's line is fitted where α is 100,000 to 400,000 per cm. The index is at 1550 nm, from that spectrum alone. The index leaves out the defects' absorption, below the Tauc gap or under 0.25 eV in r²SCAN. A nearly gapless cell's index can be a fifth from the others'.", "check_against_measurements": {"summary": "Against measurements on chalcogenide films and glasses, this method's mean error, and its root-mean-square error in a change, were: density 3% low and 4% (32 cases, and 1 with no value); Young's modulus 14% low and 20% (32 cases); index 7% high and 11% (18 cases); dielectric constant κ 4% high and 24% (8 cases, and 2 with no value); Tauc gap 22% low and 29% (27 cases). Over amorphous materials of all sorts, they were 1% high and 2% for 50 bond lengths, and 1% high and 13% for 53 coordination numbers. Between like materials the Tauc gap did no better than predicting no change. There were too few cases to judge dielectric constant κ. No formation energy or thermal conductivity was compared.", "properties": {"density": {"bar": "met", "least_change_taken_as_resolved": "10%"}, "Young's modulus": {"bar": "missed, with an error in a change of 20%, against a bar of 13% and 44% for predicting no change", "least_change_taken_as_resolved": "22%"}, "refractive index": {"bar": "missed, with an error in a change of 11%, against a bar of 3.5% and 22% for predicting no change", "least_change_taken_as_resolved": "13%"}, "mean bond length": {"bar": "missed, with an error in a change of 2.7% among films, against a bar of 2% and 22% for predicting no change", "least_change_taken_as_resolved": "4%"}, "mean coordination number": {"bar": "missed, with an error in a change of 13% (15% among films), against a bar of 10% and 69% for predicting no change", "least_change_taken_as_resolved": "17%"}}, "failed": {"Tauc gap, between like materials": "an error in a change of 29%, against a bar of 9% and 24% for predicting no change"}}, "atoms_in_the_cell": {"Ge": 5, "S": 6, "Sb": 12, "Te": 74}, "density_g_per_cm3": 5.561, "youngs_modulus_gpa": 19.995, "mean_coordination": 2.536, "mean_bond_length_angstrom": 2.805, "formation_energy_ev_per_atom": 0.055, "bulk_modulus_gpa": 15.825, "shear_modulus_gpa": 7.753, "failures": [], "structure_from_the_learned_potential": {"cubic_cell_side_angstrom": 14.855, "positions_angstrom": {"Ge": [[4.26, 6.017, 11.063], [14.624, 8.681, 3.766], [5.888, 12.13, 3.924], [12.299, 8.501, 0.061], [4.382, 13.347, 0.984]], "S": [[5.892, 11.857, 1.708], [1.338, 9.964, 4.718], [11.66, 7.083, 1.876], [4.964, 14.056, 4.58], [4.488, 10.633, 4.822], [12.719, 9.583, 4.502]], "Sb": [[1.986, 6.781, 0.218], [4.18, 4.64, 6.602], [9.873, 9.054, 9.755], [11.761, 7.457, 5.59], [2.939, 10.114, 2.843], [10.108, 2.014, 5.105], [9.351, 6.299, 1.059], [6.253, 2.484, 13.348], [8.819, 2.588, 1.619], [12.39, 4.528, 2.057], [2.874, 13.035, 5.448], [14.056, 0.634, 6.544]], "Te": [[9.974, 5.434, 7.549], [7.742, 12.766, 12.217], [1.259, 14.27, 9.854], [10.801, 3.981, 14.585], [5.158, 1.029, 1.23], [10.901, 0.599, 2.73], [8.364, 11.747, 4.519], [7.577, 3.857, 11.154], [1.521, 3.478, 11.956], [6.616, 4.347, 0.683], [12.843, 1.159, 13.917], [1.881, 11.432, 13.387], [5.372, 1.588, 7.172], [2.445, 1.801, 1.562], [4.487, 8.178, 8.68], [11.069, 14.789, 7.054], [8.083, 13.084, 6.933], [13.183, 12.272, 1.043], [12.55, 7.862, 10.078], [4.102, 12.995, 8.145], [1.632, 3.625, 8.117], [1.012, 7.837, 12.492], [0.253, 8.994, 1.222], [6.885, 6.393, 11.881], [7.643, 9.444, 14.425], [13.161, 3.303, 5.755], [3.584, 4.644, 13.424], [9.935, 9.418, 6.933], [1.236, 5.637, 10.056], [14.608, 4.768, 0.121], [6.23, 11.24, 7.916], [14.668, 12.845, 7.963], [4.465, 12.519, 13.371], [0.055, 14.048, 13.655], [7.844, 7.434, 5.982], [10.311, 1.948, 11.152], [7.735, 3.357, 7.167], [8.381, 0.754, 9.449], [7.875, 0.826, 3.847], [8.194, 8.759, 2.454], [4.797, 7.995, 0.035], [5.493, 7.343, 2.892], [13.476, 1.556, 1.843], [6.005, 0.302, 10.842], [10.549, 12.152, 12.588], [11.934, 12.373, 5.866], [2.719, 11.535, 10.466], [8.058, 0.566, 14.433], [9.892, 8.069, 13.442], [1.42, 9.554, 9.067], [2.121, 12.814, 2.192], [6.649, 4.846, 4.99], [4.113, 2.212, 9.559], [7.111, 10.192, 11.458], [14.475, 6.227, 4.589], [13.3, 11.175, 13.326], [12.408, 0.121, 10.915], [7.084, 7.026, 8.708], [14.399, 1.776, 9.526], [10.767, 11.753, 9.616], [11.734, 3.325, 8.2], [2.069, 0.951, 5.966], [9.307, 12.095, 0.391], [3.326, 7.336, 6.272], [13.551, 10.657, 9.527], [2.77, 3.635, 4.333], [13.832, 13.598, 4.272], [13.252, 6.353, 13.141], [3.861, 8.476, 12.134], [13.785, 7.112, 7.518], [2.839, 6.26, 3.186], [11.062, 10.659, 1.972], [9.717, 4.749, 3.615], [2.177, 0.998, 13.753]]}}, "structure_relaxed_by_dft": {"cubic_cell_side_angstrom": 15.069, "positions_angstrom": {"Ge": [[4.132, 6.386, 11.404], [14.707, 8.831, 3.701], [5.834, 12.276, 4.27], [12.172, 8.69, 14.966], [4.376, 13.558, 1.298]], "S": [[5.916, 12.078, 2.039], [1.186, 10.067, 4.756], [11.709, 7.18, 1.675], [4.957, 14.194, 4.969], [4.403, 10.72, 5.029], [12.762, 9.634, 4.417]], "Sb": [[1.543, 6.701, 0.242], [4.325, 4.928, 6.98], [10.161, 9.342, 9.888], [11.892, 7.458, 5.649], [2.922, 10.358, 3.037], [10.242, 1.843, 5.101], [9.332, 6.502, 1.117], [6.171, 2.459, 13.857], [8.843, 2.432, 1.588], [12.531, 4.52, 1.737], [2.8, 13.276, 5.86], [14.311, 0.504, 6.568]], "Te": [[10.285, 5.419, 7.49], [8.197, 12.655, 11.458], [0.944, 14.319, 10.191], [10.614, 4.097, 14.762], [5.085, 1.026, 1.671], [11.02, 0.517, 2.633], [8.299, 11.845, 4.92], [7.657, 3.898, 11.804], [1.608, 3.499, 12.168], [6.612, 4.274, 0.928], [13.02, 1.19, 13.945], [1.956, 11.772, 13.75], [5.486, 1.775, 7.141], [2.467, 1.869, 1.553], [4.726, 8.153, 8.954], [11.126, 14.836, 6.969], [8.164, 12.943, 7.484], [13.272, 12.561, 0.9], [12.566, 7.851, 10.238], [4.157, 13.349, 8.471], [1.951, 3.94, 8.223], [0.797, 7.829, 12.762], [14.993, 9.095, 1.144], [6.867, 6.492, 11.93], [7.52, 9.847, 14.794], [13.442, 3.12, 5.665], [3.573, 4.838, 13.699], [10.211, 9.463, 7.013], [1.442, 5.802, 10.299], [14.604, 4.671, 14.815], [6.038, 11.342, 8.265], [15.067, 12.823, 8.051], [4.621, 12.784, 13.898], [0.172, 14.372, 13.834], [8.076, 7.579, 6.115], [10.489, 2.135, 11.152], [7.972, 3.383, 7.192], [8.624, 0.825, 9.461], [7.954, 0.685, 3.913], [8.486, 9.092, 2.538], [5.112, 7.783, 0.13], [5.865, 7.635, 2.939], [13.481, 1.653, 1.677], [6.308, 0.411, 10.937], [10.784, 12.14, 12.471], [11.971, 12.541, 5.637], [2.803, 11.846, 10.824], [8.283, 0.666, 14.452], [9.55, 8.225, 13.648], [1.828, 9.559, 9.633], [2.095, 13.057, 2.469], [7.176, 4.817, 4.828], [4.468, 2.25, 9.658], [6.696, 10.389, 11.909], [14.801, 6.321, 4.508], [13.812, 11.488, 13.453], [12.551, 0.282, 10.939], [7.378, 7.013, 8.837], [14.594, 1.729, 9.628], [11.421, 11.901, 9.593], [12.027, 3.324, 8.108], [2.025, 0.955, 5.963], [9.382, 12.27, 0.115], [3.646, 7.591, 6.364], [14.043, 10.575, 9.511], [3.459, 4.004, 4.411], [14.004, 13.799, 4.275], [13.124, 6.523, 12.836], [3.676, 8.691, 12.654], [14.253, 7.095, 7.111], [3.163, 6.537, 3.374], [11.165, 10.861, 1.747], [9.782, 4.769, 3.676], [2.322, 1.146, 13.94]]}}, "run_times": ["melt and quench on a learned NEP in LAMMPS, and an anneal on PET-MAD-S 1.6, 6 runs (97 to 103 atoms): 732 to 1,104 s each on 4 vCPUs (AMD EPYC).", "r²SCAN+rVV10 relaxation in VASP, 6 runs (97 to 103 atoms): 913 to 3,464 s each on 16 vCPUs (AMD EPYC, Intel Xeon).", "a step, with no result, 4 runs: 134 to 7,767 s each on 16 vCPUs (AMD EPYC, Intel Xeon).", "r²SCAN+rVV10 elastic constants in VASP, 6 runs (97 to 103 atoms): 1,053 to 2,120 s each on 16 vCPUs (AMD EPYC, Intel Xeon).", "HSE06 levels in VASP, 4 runs (97 to 103 atoms): 216 to 380 s each on 16 vCPUs (AMD EPYC, Intel Xeon).", "r²SCAN optical spectrum in VASP, 4 runs (97 to 103 atoms): 428 to 999 s each on 16 vCPUs (AMD EPYC, Intel Xeon)."]}